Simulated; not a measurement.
{"formula": "V3W2Cr", "space_group": "Cmmm", "property": "electric field gradients and quadrupole couplings", "method": {"name": "r²SCAN", "program": "dft", "known_error": "In our tests on 74 crystals, none a known magnet or with a U, 83 quadrupole couplings lay typically 10% from the measured ones, but small ones can be far off, and in four salts with nearly degenerate d orbitals Fe's Mössbauer splittings were mostly 1.6 to 3 times too large."}, "notes": ["The gradients are for atoms at rest. Vzz is the tensor's principal value of largest size. A coupling is the size of eQVzz/h, for the isotope's tabulated quadrupole moment Q (Stone, IAEA, INDC(NDS)-0833, 2021). A site's number counts its element's sites in the structure's order.", "Spin–orbit coupling is left out, which can move the gradients at and beside W. In our tests it moved some heavy elements' by next to nothing, and Bi's in Bi₂Se₃ by over half.", "We haven't compared a gradient at W with measurement, so the known error doesn't cover it.", "The gradients are those of the magnetic state, whose order, uneven filling of the orbitals or slight distortion can give a site a gradient or an asymmetry that the structure's symmetry forbids. Where it makes a site's atoms differ, the largest is given. An NQR line leaves out the hyperfine field of that order, which would split it.", "The remaining notes are on the crystal's structure and ground state.", "r²SCAN puts the magnetic metals Cr, Fe and Co too low in energy beside many of their compounds, so one that has been made can seem unstable, most of all where that element is among its competing phases.", "r²SCAN can give a metal moments that are too large, or that the real one lacks, and can choose the wrong order."], "caution": "Some of these results are doubtful; see the notes after them.", "structure": {"cell": {"a": 4.286, "b": 12.898, "c": 3.03}, "sites": [["V", "2a", 0, 0, 0], ["V", "4i", 0, 0.3355, 0], ["W", "4j", 0, 0.1654, 0.5], ["Cr", "2c", 0.5, 0, 0.5]], "relaxed_in": "r²SCAN", "starting_structure": "a calculated one from the Alexandria database"}, "values": {"sites": {"V1": {"Vzz_1e21_V_per_m2": -1.66, "asymmetry": 0.66, "Vzz_axis": "along b", "isotope": "51V", "quadrupole_coupling_size_MHz": 2.08, "highest_NQR_line_MHz": 0.426}, "V2": {"Vzz_1e21_V_per_m2": 0.7, "asymmetry": 0.87, "Vzz_axis": "along b", "isotope": "51V", "quadrupole_coupling_size_MHz": 0.879, "highest_NQR_line_MHz": 0.173}, "W": {"Vzz_1e21_V_per_m2": -2.86, "asymmetry": 0.63}, "Cr": {"Vzz_1e21_V_per_m2": 1.19, "asymmetry": 0.42, "isotope": "53Cr", "quadrupole_coupling_size_MHz": 4.31, "highest_NQR_line_MHz": 2.22}}}, "ground_state": {"method": "r²SCAN", "program": "dft", "energy_above_hull_meV_per_atom": 41, "magnetic_order": "antiferromagnetic"}, "notes_on_the_results": {"notes": ["At V1, a coarser mesh of k-points changes the gradient by 8%.", "At V2, a coarser mesh of k-points changes the gradient by 14%.", "By Löwdin's projections, V1's d orbitals hold 3.95 electrons, and dxy + dx²−y² − (dxz + dyz)/2 − dz² is −0.09, with z along the axis of Vzz; V2's d orbitals hold 3.97 electrons, and dxy + dx²−y² − (dxz + dyz)/2 − dz² is +0.04, with z along the axis of Vzz. These counts move charge from anions to cations, so they compare only between sites with like neighbours, and to about 0.03 electron. A positive imbalance makes Vzz more positive, but uneven p orbitals, which aren't counted, often outweigh it.", "At W and Cr, a coarser mesh of k-points may change the gradient by up to a quarter, or by 0.04 × 10²¹ V/m² where it is small.", "Where the asymmetry is near 1, Vzz's sign and axis say little."]}, "run_times": {"this_property": ["r²SCAN single point with electric field gradients, 2 runs (12 atoms, spin-polarised): 28 s (540 k-points) and 37 s (1,152 k-points) on 16 vCPUs (AMD EPYC).", "r²SCAN single point (12 atoms, 540 k-points, spin-polarised): 34 s on 16 vCPUs (AMD EPYC).", "Together these used 26 vCPU-minutes."]}}